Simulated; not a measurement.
{"formula": "Ti4N3", "space_group": "R-3m", "property": "Raman spectrum", "method": {"name": "harmonic modes at Γ, from force constants by perturbation theory in r²SCAN", "program": "The DFT code, with our own scripts for the modes and their symmetries", "known_error": "In our tests on 8 metals, half of 23 measured Raman lines were met within 2.1%, but three were 13 to 15% off."}, "notes": ["Only a few kinds of bond are examined in naming a mode's motion, so it may also stretch others.", "The lines' areas aren't calculated.", "The k-points can move a metal's low modes far: in our tests a denser mesh raised one by half in one metal, and made a large imaginary one real in another."], "caution": "Some of these results are doubtful; see the notes after them.", "values": {"lines_allowed_by_symmetry": 6, "strongest_line_cm-1": null, "strongest_line_percent_of_area": null, "strongest_line_efficiency_1e-9_per_cm_per_sr": null, "total_efficiency_1e-9_per_cm_per_sr": null, "lines": [{"frequency_cm-1": 128, "symmetry": "Eg", "kinetic_energy_and_motion": "Ti 89%"}, {"frequency_cm-1": 222, "symmetry": "Eg", "kinetic_energy_and_motion": "Ti 99%"}, {"frequency_cm-1": 258, "symmetry": "A1g", "kinetic_energy_and_motion": "Ti 92%"}, {"frequency_cm-1": 376, "symmetry": "A1g", "kinetic_energy_and_motion": "Ti 100%"}, {"frequency_cm-1": 542, "symmetry": "A1g", "kinetic_energy_and_motion": "N 92%; stretches Ti–N"}, {"frequency_cm-1": 560, "symmetry": "Eg", "kinetic_energy_and_motion": "N 89%; stretches Ti–N"}], "optical_modes_by_where_symmetry_allows_them": {"Raman": "3A1g + 3Eg", "infrared": "3A2u + 3Eu"}}, "structure": {"cell": {"a": 2.992, "c": 28.904}, "sites": [["Ti", "6c", 0, 0, 0.1251], ["Ti", "6c", 0, 0, 0.2903], ["N", "3a", 0, 0, 0], ["N", "6c", 0, 0, 0.4183]], "relaxed_in": "r²SCAN", "starting_structure": "a calculated one, made by putting other elements into a structure from the Materials Project or the Crystallography Open Database and relaxing it with the learned potential PET-OMat"}, "ground_state": {"method": "r²SCAN", "program": "dft", "energy_above_hull_meV_per_atom": 21, "magnetic_order": "none"}, "notes_on_the_results": {"notes": ["In r²SCAN the crystal has no gap, so any laser would be in resonance.", "A separate calculation of its harmonic spectrum, by frozen waves, found no imaginary mode at its own wavevectors.", "The remaining notes are on the crystal's structure and ground state.", "Another structure of this formula, one from Alexandria in space group Cmmm, lies 7 meV per atom below the crystal."]}, "run_times": {"this_property": ["r²SCAN DFPT Γ-point phonons with their ground state (7 atoms, 1,352 k-points): 20 min on 16 vCPUs (Intel Xeon)."]}}